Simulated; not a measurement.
{"formula": "TiFePt2", "space_group": "I4/mmm", "property": "phonon-limited electrical resistivity", "method": {"name": "Harmonic phonons and their coupling to each spin's electrons by linear response in PBEsol, without spin–orbit coupling, and then the Boltzmann equation with the spins held in the ground state's order, whose result our own script scales to the converged plasma energies", "program": "dft", "known_error": "It leaves out magnons and disorder of the spins, and in our tests it gave 0.24 to 0.79 times the measured resistivities of seven magnets that are ordered at 300 K, and Fe's current a polarisation of 21%, against 77% measured in a film (arXiv:2412.20531)."}, "notes": ["Its metals are perfectly ordered here, and a real alloy of them may not be. The resistivity is the ordered model's. Scattering by disorder is left out, and can far outweigh the phonons', so the disordered alloy's may be many times higher.", "The mesh of phonons stands for a supercell 12 Å wide.", "The resistivity that is given without an axis is the inverse of the conductivity's mean over directions, any mean free path is a mean too, and each plasma energy a root mean square.", "Magnons and disorder of the spins are left out. They add to the resistivity and mix the two spins' currents, the more so the nearer the ordering temperature is, which isn't calculated here. Spin–orbit coupling, which mixes the spins, is left out too, and may matter with Pt.", "A magnet's phonons are interpolated plainly, with no correction from the mesh for the Fermi surface, which can put λ a fifth or more off.", "These numbers are for spins that are held in order, which can itself make directions differ. If the real crystal orders only below 300 K, or not at all, then at 300 K its current isn't polarised, and any disordered moments may scatter more than the phonons do.", "It's in PBEsol since we don't run r²SCAN's linear response on magnets.", "The remaining notes are on the crystal's structure and ground state.", "r²SCAN can give a metal moments that are too large, or that the real one lacks, and can choose the wrong order."], "caution": "Some of these results are doubtful; see the notes after them.", "structure": {"cell": {"a": 3.887, "c": 7.648}, "sites": [["Ti", "2a", 0, 0, 0], ["Fe", "2b", 0, 0, 0.5], ["Pt", "4d", 0, 0.5, 0.25]], "relaxed_in": "r²SCAN", "starting_structure": "a calculated one from the Alexandria database"}, "values": {"resistivity_300K_microohm_cm": 13, "resistivity_by_axis_300K_microohm_cm": {"a": 15, "c": 9.9}, "current_weighted_mean_free_path_300K_nm": 11, "currents_spin_polarisation_towards_the_majority_percent": 19, "largest_size_of_that_polarisation_along_any_direction_percent": 26, "carriers_by_spin": {"majority": {"plasma_energy_eV": 3.3, "states_at_fermi_level_per_eV_per_atom": 0.22, "electron_phonon_coupling_lambda": 0.17, "transport_electron_phonon_coupling": 0.2}, "minority": {"plasma_energy_eV": 3.6, "states_at_fermi_level_per_eV_per_atom": 0.36, "electron_phonon_coupling_lambda": 0.36, "transport_electron_phonon_coupling": 0.38}}}, "ground_state": {"method": "r²SCAN", "program": "dft", "energy_above_hull_meV_per_atom": 0, "magnetic_order": "ferromagnetic"}, "notes_on_the_results": {"notes": ["The values aren't for the structure given, but for the one to which it relaxes again in PBEsol, where its volume is 2.9% smaller. The moments within its atoms' spheres are 16% below the ground state's, and its net moment is 2.41 μB per formula unit, against the ground state's 2.68.", "The current is shared between the spins by Ziman's formula, as if only phonons scattered, and no collision flipped a spin. Its polarisation is then +19% in the mean over directions, and runs from +14% to +26% with the direction.", "Any mean free path isn't scaled to the converged plasma energies, and its convergence wasn't checked. With an eighth of the points on the mesh for the Fermi surface, the resistivity differs by under 1%. For any spin that carries much of the current, the full mesh's density of states is within 3% of the converged one. The phonons' own mesh wasn't refined. The phonons were calculated directly at none of the wavevectors that would double the primitive cell, so an instability there could be missed.", "The remaining notes are on the crystal's structure and ground state.", "An estimate puts this formula's other structure higher. It rests on a stored DFT result in the DFT code's r²SCAN."]}, "run_times": {"this_property": ["PBEsol single point (4 atoms, 147 k-points, spin-polarised): 4 s on 4 vCPUs (Intel Xeon Platinum 8488C).", "PBEsol relaxation, 2 runs (4 atoms, spin-polarised): 13 s (800 k-points, 5 steps) and 35 s (3,456 k-points, 4 steps) on 4 vCPUs (Intel Xeon 6975P-C).", "PBEsol DFPT electron–phonon coupling with its ground state and Boltzmann resistivity (4 atoms, 9×9×9 k-mesh, 3×3×3 q-mesh, 22×22×22 fine k- and q-mesh, spin-polarised): 10 min on 60 vCPUs (Intel Xeon).", "Together these used 10 vCPU-hours."]}}